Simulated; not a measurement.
{"formula": "Li3Rh2NpS6", "space_group": "C2/m", "property": "band gap", "method": {"name": "HSE06, without phonons or spin–orbit coupling", "program": "dft", "known_error": "We have no test on such magnets, and in our tests on four magnetic dioxides of actinides HSE06 missed the measured gap by 0.3 eV on average."}, "notes": ["Whether the gap is direct is judged in the zone of the magnetic cell, which is twice as large as the crystal's primitive cell and folds its bands.", "Spin–orbit coupling, which is left out, splits a partly filled f shell, and may change this gap markedly.", "The remaining notes are on the crystal's structure and ground state.", "A partly filled 5f shell has several states in r²SCAN, and a calculation can end in one that is up to 0.1 eV per atom above the lowest, with another gap and another ranking of the magnetic orders.", "The ground state's moments on neptunium are the spins alone, without the orbital moments that spin–orbit coupling brings. The real moments on neptunium, and their order, may be quite different, or they may vanish.", "r²SCAN puts the filled 5f levels of neptunium too high and the empty ones too low, so the real gap may be much wider than r²SCAN's.", "r²SCAN can choose the wrong magnetic order, or give one to a crystal that really has none."], "caution": "Some of these results are doubtful; see the notes after them.", "values": {"band_gap_eV": 1.19, "gap_type": "indirect", "least_direct_gap_eV": 1.37, "band_gap_with_spin_orbit_eV": null}, "structure": {"cell": {"a": 6.171, "b": 10.668, "c": 6.54, "beta": 108.3}, "sites": [["Li", "2a", 0, 0, 0], ["Li", "4g", 0, 0.336, 0], ["Rh", "4h", 0, 0.1668, 0.5], ["Np", "2d", 0, 0.5, 0.5], ["S", "4i", 0.2083, 0, 0.7355], ["S", "8j", 0.2371, 0.1858, 0.2672]], "relaxed_in": "r²SCAN", "starting_structure": "a calculated one from the Alexandria database"}, "ground_state": {"method": "r²SCAN", "program": "dft", "energy_above_hull_meV_per_atom": 40, "band_gap_eV": 0.55, "band_gap_with_spin_orbit_eV": 0.44, "magnetic_order": "antiferromagnetic"}, "notes_on_the_results": {"notes": ["HSE06's state is the lower of two that were found with the d or f orbitals filled differently, by 2 meV per atom.", "HSE06 with spin–orbit coupling isn't set up here for magnets. The change that the coupling makes in r²SCAN would leave a gap of 1.09 eV, but what it does to this partly filled shell there needn't hold in HSE06."]}, "run_times": {"this_property": ["HSE06 single point with band energies, 2 runs (24 atoms, 18 k-points, bands at 10 k-points, spin-polarised): 12 min each on 16 vCPUs (Intel Xeon).", "PBEsol+U single point, 2 runs (24 atoms, 8 k-points, spin-polarised): 19 to 26 s each on 4 vCPUs (Intel Xeon).", "PBEsol+U search for the lowest filling of the orbitals (24 atoms, 8 k-points, spin-polarised, light settings): 74 s on 4 vCPUs (Intel Xeon).", "Together these used 6.5 vCPU-hours."]}}